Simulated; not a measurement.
{"property": "how strain changes a hop's barrier", "host": "zinc-blende InP", "formula": "InP", "defect": "S on a site of P paired with a vacancy of P", "symbol": "S_P–v_P", "method": "Plane-wave PAW DFT, in a supercell of 256 sites with one k-point away from Γ, Gaussian smearing of 0.01 eV and no symmetry, at 0 K and without vibrations, dispersion or spin–orbit coupling. The starts are the lowest form and the highest saddle of the lowest path for long-range travel that a search with elastic bands had found in r²SCAN, without strain and with an older build. That path keeps the vacancy within 5.8 Å of the guest. r²SCAN relaxed the atoms to 0.005 eV/Å without strain, and to 0.01 at each strain of the series. The saddle, to twice those forces, came from a minimum-mode search that tested its curvature and order once but not its ends, and was mostly followed by relaxations across that mode and our own Newton steps along it. HSE06 and PBEsol each moved the atoms again, without strain. Each method has its own lattice and elastic constants, and its cutoff's middle is 450 eV in r²SCAN, 390 eV in HSE06 and 390 eV in PBEsol. Each relaxed cell was searched for lower electronic states. A strained one starts from the unstrained structure and magnetic order, so another form may come lower under strain. Dipoles come from the stress less the perfect supercell's, averaged over the defect's own symmetry. Charged formation energies have Kumagai and Oba's correction, with r²SCAN's static permittivity and its slope in the strain. Their dipoles take the band edge's own slope, in place of the program's estimated offset. A barrier is a plain difference of energies.", "known_error": "This kind missed its check against measurements. The main methods missed five measured migration volumes, all small, by 93% of their mean size on average. Only one was in a host with a gap, germanium, where r²SCAN has the right sign but over twice the size. No saddle's anisotropy was checked. A migration volume can depend on the supercell's size, mostly in oxides and Ge. In r²SCAN a larger supercell changed 13 of 77 migration volumes by over 10% and 0.5 Å³, with a median of 19% among those. Ten of them were among the 32 in oxides, and two among the five in Ge.", "definitions": "Strain and stress are positive in tension. The conventional cell's a lies along x and its b in the plane of x and y, and tensors are listed as xx, yy, zz, yz, xz and xy. The elastic dipole is minus the formation energy's slope in the strain, with the atoms' chemical potentials fixed. The relaxation volume is that energy's slope in the pressure, where 1 Å³ is 6.24 meV/GPa. It's the crystal's change of volume at a fixed number of sites. An atom's listed neighbours are only its nearest, and may leave out bonds that are over about a tenth longer. So these volumes and the series leave out the new site that a vacancy's atom may take elsewhere, which its formation volume and enthalpy would include. A charged defect's values depend on where its electrons go, and have the Fermi level tied to the valence band's top unless they name the conduction band. Where a strain splits either edge, dipoles and slopes take its mean. The barrier is the saddle's energy over the lowest form's, which needn't lie beside it, and leaves out the defect's formation. The migration dipole is the saddle's less the mean over the lowest form's orientations, and a positive migration volume means that pressure raises the barrier. Under biaxial strain the crystal is a film on the named plane with a free face, and under uniaxial stress a bar along the named direction with free sides, both by linear elasticity. Slopes are for the printed orientation under each equivalent plane or direction. The series takes at each sign the one that lowers the energy most, as if the defect could turn, and does so for the form and the saddle separately, so it gives the easiest copy of this hop, which needn't be enough for long-range travel. The barrier's slopes hold only while a strain splits the lowest form's orientations by less than kT.", "notes": ["The guest and the vacancy have formal charges of one sign, so the pair may not stay together.", "At the charge +2: In the search this pair lay above its separated parts at every Fermi level, so it isn't bound, and would last only while they can't move.", "This charge needn't be the stable one at a given Fermi level."], "host_crystal": {"space_group": "F-43m", "a_b_c_Å": {"r²SCAN": [5.907, 5.907, 5.907], "HSE06": [5.902, 5.902, 5.902], "PBEsol": [5.878, 5.878, 5.878]}, "volume_per_atom_Å3": {"r²SCAN": 25.76, "HSE06": 25.7, "PBEsol": 25.39}, "bulk_modulus_GPa": {"r²SCAN": 68, "HSE06": 69, "PBEsol": 67}, "elastic_constants_in_r²SCAN_GPa": {"C11": 98, "C12": 53, "C44": 46}, "band_gap_eV": {"r²SCAN": 1.03, "HSE06": 1.36, "PBEsol": 0.57}, "gap_under_pressure_meV_per_GPa": {"r²SCAN": 85.5, "HSE06": 88.5, "PBEsol": 80.2}}, "lowest_form": {"charge": 2, "net_spin_μB": 0, "structure_in_r²SCAN": {"point_group_within_0.04_Å": "1", "in_words": "One S has 4 In at 2.62 to 2.75 Å, and lies on a site of P, which in the perfect crystal has 4 neighbours at a mean 2.56 Å. A site of P, which in the perfect crystal has 4 neighbours at a mean 2.56 Å, is empty, with 1 In at 2.00 Å, 1 In at 2.29 Å and 2 In at 2.90 to 2.98 Å from its middle. The host's other largest moves are In by 0.58 Å, In by 0.43 Å, In by 0.34 Å and In by 0.32 Å.", "nearest_atoms_Å": ["S -1.47 -1.46 -0.01", "In 0.20 0.40 1.14", "In 0.01 2.71 -1.24", "In 0.01 -3.04 -1.49", "In -3.04 0.00 -1.52", "In -3.00 -3.00 1.52", "In 3.14 -0.23 -1.66", "In 3.19 3.19 1.73"]}, "Bader_charges_and_volumes_in_r²SCAN": "S -1.00 e and 30.6 Å³; the perfect host's In +0.98 e and 21.6 Å³; the perfect host's P -0.98 e and 30.0 Å³", "elastic_dipole_eV": {"r²SCAN": [0.4, -2.1, -2.8, 4.0, 0.5, 0.8], "HSE06": [0.9, -1.8, -2.4, 4.2, 0.5, 0.8], "PBEsol": [-0.7, -2.6, -3.3, 3.3, 0.6, 0.9]}, "relaxation_volume_Å3": {"r²SCAN": -3.6, "HSE06": -2.6, "PBEsol": -5.3}, "relaxation_volume_with_the_Fermi_level_at_the_conduction_band_Å3": {"r²SCAN": 23.8, "HSE06": 25.8, "PBEsol": 20.4}}, "saddle": {"charge": 2, "net_spin_μB": 0, "structure_in_r²SCAN": {"point_group_within_0.04_Å": "1", "in_words": "One S has 4 In at 2.63 to 2.66 Å, and lies 0.15 Å from a site of P, which in the perfect crystal has 4 neighbours at a mean 2.56 Å. One P lies between the sites, with 1 In at 2.43 Å and 2 In at 2.61 to 2.65 Å. A site of P, which in the perfect crystal has 4 neighbours at a mean 2.56 Å, is empty, with 1 In at 2.33 Å, 1 In at 2.50 Å, 1 In at 3.01 Å and 1 In at 3.62 Å from its middle. A site of P, which in the perfect crystal has 4 neighbours at a mean 2.56 Å, is empty, with 1 In at 2.19 Å and 3 In at 2.53 to 2.64 Å from its middle. The host's other largest moves are In by 1.08 Å, In by 0.45 Å and In by 0.40 Å.", "nearest_atoms_Å": ["P 1.15 -0.01 0.68", "S -2.43 -1.03 -1.18", "In -1.26 -0.13 0.99", "In 2.19 0.65 -2.33", "In 2.26 3.28 0.19", "In -0.99 -2.32 3.11", "In 2.18 0.62 3.04", "In 2.23 -2.33 0.12", "In -3.98 -2.57 0.30", "In -3.91 0.55 -2.71", "In -0.79 -2.46 -2.71", "In -1.10 3.74 -2.95"]}, "Bader_charges_and_volumes_in_r²SCAN": "S -1.00 e and 31.1 Å³; P -0.84 e and 30.7 Å³", "elastic_dipole_eV": {"r²SCAN": [9.9, -1.8, -2.9, -0.5, -3.7, 3.3], "HSE06": [10.3, -1.4, -2.6, -0.5, -3.4, 3.0], "PBEsol": [8.3, -2.8, -3.5, -0.7, -3.2, 2.8]}, "relaxation_volume_Å3": {"r²SCAN": 4.1, "HSE06": 4.8, "PBEsol": 1.5}, "relaxation_volume_with_the_Fermi_level_at_the_conduction_band_Å3": {"r²SCAN": 31.5, "HSE06": 33.2, "PBEsol": 27.2}}, "hop": {"largest_moves_between_its_ends": "P by (-0.7, -1.1, 1.3) Å and In by (0.6, 0.9, -1.1) Å", "barrier_eV": {"r²SCAN": 2.29, "HSE06": 2.37, "PBEsol": 2.01}, "migration_dipole_eV": {"r²SCAN": [11.5, -0.3, -1.4, -0.5, -3.7, 3.3], "HSE06": [11.4, -0.3, -1.5, -0.5, -3.4, 3.0], "PBEsol": [10.5, -0.6, -1.3, -0.7, -3.2, 2.8]}, "migration_volume_Å3": {"r²SCAN": 7.7, "HSE06": 7.4, "PBEsol": 6.8}, "slopes_of_the_barrier": {"meV_per_%_of_biaxial_strain": {"(0 0 1)": {"r²SCAN": -127, "HSE06": -126, "PBEsol": -113}, "(0 1 0)": {"r²SCAN": -104, "HSE06": -103, "PBEsol": -98}, "(1 0 0)": {"r²SCAN": 142, "HSE06": 140, "PBEsol": 136}}, "meV_per_%_of_strain_under_uniaxial_stress": {"[1 1 0]": {"r²SCAN": -96, "HSE06": -92, "PBEsol": -84}, "[1 -1 0]": {"r²SCAN": -30, "HSE06": -33, "PBEsol": -28}, "[1 0 -1]": {"r²SCAN": -89, "HSE06": -85, "PBEsol": -81}, "[0 1 1]": {"r²SCAN": 75, "HSE06": 74, "PBEsol": 74}, "[0 1 -1]": {"r²SCAN": 66, "HSE06": 64, "PBEsol": 61}, "[1 0 1]": {"r²SCAN": -14, "HSE06": -16, "PBEsol": -16}}}, "classical_rates_with_an_assumed_prefactor_of_1e13_per_s": {"at_400_°C": {"log10_of_hops_per_s": {"r²SCAN": -4.2, "HSE06": -4.7, "PBEsol": -2.1}, "factor_at_1_GPa_of_pressure": {"r²SCAN": 0.44, "HSE06": 0.45, "PBEsol": 0.48}, "range_of_the_methods_in_decades": 2.7}}}, "agreement_of_the_methods": "Each of the defect's volumes and slopes has 3 methods. Of the 14 that aren't close to zero, they agree on every sign, and their range is a median 12% of the largest size.", "series_in_r²SCAN": {"hydrostatic_pressure": {"volume_change_%": [-1.5, 0.0, 1.5], "pressure_GPa": [1.06, 0.0, -0.99], "lowest_form": {"mean_distance_from_S_to_its_4_nearest_In_Å": [2.648, 2.662, 2.676], "mean_distance_from_an_empty_site_of_P_to_its_neighbours_Å": [2.495, 2.545, 2.593]}, "saddle": {"mean_distance_from_S_to_its_4_nearest_In_Å": [2.628, 2.644, 2.66], "mean_distance_from_an_empty_site_of_P_to_its_neighbours_less_any_that_has_left_its_site_Å": [2.639, 2.673, 2.707]}, "barrier_eV": [2.34, 2.293, 2.242]}, "biaxial_strain_on_(0 0 1)_unless_another_is_named": {"strain_%": [-2.0, -1.0, 0.0, 1.0, 2.0], "stress_GPa": [-1.98, -0.96, 0.0, 0.9, 1.75], "volume_change_per_unit_strain": 0.91, "lowest_form": {"plane": ["(1 0 0)", "(1 0 0)", null, "(0 0 1)", "(0 0 1)"], "mean_distance_from_S_to_its_4_nearest_In_Å": [2.643, 2.652, 2.662, 2.671, 2.679], "mean_distance_from_an_empty_site_of_P_to_its_neighbours_Å": [2.512, 2.524, 2.545, 2.576, 2.605]}, "saddle": {"plane": ["(1 0 0)", "(1 0 0)", null, "(0 0 1)", "(0 0 1)"], "mean_distance_from_S_to_its_4_nearest_In_Å": [2.623, 2.634, 2.644, 2.65, 2.657], "mean_distance_from_an_empty_site_of_P_to_its_neighbours_less_any_that_has_left_its_site_Å": [2.631, 2.65, 2.673, 2.692, 2.709]}, "barrier_eV": [2.06, 2.183, 2.293, 2.186, 2.072]}, "uniaxial_stress_along_[1 1 0]_unless_another_is_named": {"strain_%": [-1.0, 0.0, 1.0], "stress_GPa": [-0.94, 0.0, 0.91], "volume_change_per_unit_strain": 0.45, "lowest_form": {"direction": ["[0 1 -1]", null, "[1 1 0]"], "mean_distance_from_S_to_its_4_nearest_In_Å": [2.657, 2.662, 2.666], "mean_distance_from_an_empty_site_of_P_to_its_neighbours_Å": [2.545, 2.545, 2.557]}, "saddle": {"direction": ["[0 1 1]", null, "[1 1 0]"], "mean_distance_from_S_to_its_4_nearest_In_Å": [2.639, 2.644, 2.645], "mean_distance_from_an_empty_site_of_P_to_its_neighbours_less_any_that_has_left_its_site_Å": [2.664, 2.673, 2.682]}, "barrier_eV": [2.273, 2.293, 2.216]}}, "run_times": ["r²SCAN relaxation and search for lower states of the perfect supercell, in the DFT code (256 atoms): 167 s on 32 vCPUs (AMD EPYC).", "r²SCAN relaxation and search for lower states, in the DFT code (255 atoms): 358 s on 32 vCPUs (AMD EPYC 9755).", "r²SCAN relaxations and searches for lower states under strain of the perfect supercell, in the DFT code, 6 runs (256 atoms): 262 to 556 s each on 32 vCPUs (AMD EPYC).", "r²SCAN relaxations and searches for lower states under strain, in the DFT code (255 atoms): 2,592 s on 32 vCPUs (AMD EPYC 9755).", "r²SCAN saddle search and search for lower states, in the DFT code (255 atoms): 1,934 s on 32 vCPUs (AMD EPYC 9755).", "r²SCAN saddle searches and searches for lower states under strain, in the DFT code (255 atoms): 5,693 s on 32 vCPUs (Intel Xeon 6975P-C).", "HSE06 relaxation and search for lower states of the perfect supercell, in the DFT code (256 atoms): 72 s on one H200.", "HSE06 relaxation and search for lower states, in the DFT code (255 atoms): 71 s on one H100.", "HSE06 saddle search and search for lower states, in the DFT code (255 atoms): 302 s on one H100.", "PBEsol relaxation and search for lower states of the perfect supercell, in the DFT code (256 atoms): 129 s on 32 vCPUs (AMD EPYC).", "PBEsol relaxation and search for lower states, in the DFT code (255 atoms): 239 s on 32 vCPUs (Intel Xeon 6975P-C).", "PBEsol saddle search and search for lower states, in the DFT code (255 atoms): 289 s on 32 vCPUs (AMD EPYC 9755)."]}